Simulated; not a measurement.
{"guest": "Ag", "face": "Mo(110)", "about": "Ag in place of Mo, from the face inwards. That bears on whether it gathers at the face of a growing film of Mo, or is buried in it. The face was cut from the crystal with a = 3.15 Å.", "method": "Plane-wave PAW DFT in VASP 6.6.1, with its usual datasets at 450 eV. rev-vdW-DF2 made the structures, from the proposals of the learned potential PET-MAD. RPBE, BEEF-vdW and r²SCAN+rVV10 are single points on those, with all lengths scaled to each one's own lattice. The face is an ideal one, in a small cell with no other defect, and energies are electronic unless they say otherwise. The slab is Mo48, 11.1 Å thick with its lowest 16 atoms held, in a cell of 0.56 nm² by 24.6 Å. Its k-mesh is 3×3 for structures and 5×5 for energies, which are extrapolated from a Gaussian smearing of 0.2 eV, and have a dipole correction. The slab's runs have no spin, and each state was tested for a magnet from one start in rev-vdW-DF2. Against rev-vdW-DF2's, lengths are +0.9% in RPBE, +0.6% in BEEF-vdW, +0.0% in r²SCAN+rVV10. The guest is counted from solid Ag, and the atom that it replaces from solid Mo.", "search": "One Mo atom was replaced in each of 3 of its planes. At each site, PET-MAD relaxed 32 starts up to 1.5 Å off the site, and DFT the lowest one or two that stayed within 2.4 Å of it and left the other atoms on theirs. Any structure in which whole planes of the film had slid was set aside, even if lower, since these values are for the unfaulted film. The guest may be lower between the atoms, on top of the face, or where a neighbour has filled the site, none of which is sought here, and nor is any barrier.", "known_errors": ["Our check against measurements, mostly quoted ones, had only lone atoms in pure metals, with no halogen and only two on a lattice site. It added the interstitials' zero-point energies. For the deepest H's energy against the enthalpy of solution in the bulk, in 14 cases (H), rev-vdW-DF2 was off by a mean 0.11 eV (24% of their mean size), and by 21% in the changes between them, which met our mark. The first figure is 42% in RPBE, 52% in BEEF-vdW and 23% in r²SCAN+rVV10. For the face's state against the deepest, beside the enthalpy of segregation, in 15 cases (C, S, Si and H), rev-vdW-DF2 was off by a mean 0.29 eV (23% of their mean size), and by 56% in the changes between them, which missed our mark. The first figure is 25% in RPBE, 25% in BEEF-vdW and 30% in r²SCAN+rVV10. Those on a lattice site were off by 0.70 eV (50%) and 0.75 eV (79%), against measurements that we had marked beforehand as weak.", "In random samples, the differences between a case's states and tops moved by a mean 0.01 eV (1% of their mean size) and at most 0.10 eV, in 174 cases, with two more k-points each way in rev-vdW-DF2. Lone atoms' formation energies then moved by a mean 0.01 eV (1% of their mean size) and at most 0.14 eV, in 171 cases. The Bader charges' grid wasn't tested.", "Our DFT code, a second code with its own datasets, differed on the energies between states and tops by a mean 0.02 eV (1% of their mean size) and at most 0.14 eV, in 122 cases, and in r²SCAN+rVV10 by a mean 0.02 eV (1% of their mean size) and at most 0.15 eV, in 122 cases. It didn't repeat the formation energies.", "On lattice sites, a larger slab moved those differences in rev-vdW-DF2 by a mean 0.11 eV (13% of their mean size) and at most 0.53 eV, in 18 cases, and the formation energies by a mean 0.09 eV (5% of their mean size) and at most 0.59 eV, in 20 cases.", "Between the atoms, a larger slab moved those differences in rev-vdW-DF2 by a mean 0.08 eV (4% of their mean size) and at most 0.37 eV, in 9 cases, and the formation energies by a mean 0.05 eV (4% of their mean size) and at most 0.20 eV, in 9 cases.", "With three times the starts, on the same potential, 1 of 119 states and 1 of 15 tops were new or over 0.05 eV lower."], "sites": [{"site_under_the_outermost_atoms_Å": 0.0, "the_guest_lies": "in the site", "formation_energy_eV": {"rev-vdW-DF2": 0.18, "RPBE": 0.22, "BEEF-vdW": 0.22, "r²SCAN+rVV10": 0.34, "range": "0.16 eV, 67% of their mean size", "signs": "agree"}, "energy_over_that_at_4.4_Å_eV": {"rev-vdW-DF2": -1.67, "RPBE": -1.72, "BEEF-vdW": -1.79, "r²SCAN+rVV10": -1.66, "range": "0.13 eV, 8% of their mean size", "signs": "agree"}, "in_rev-vdW-DF2": {"move_off_the_site_Å": 0.36, "height_over_the_clean_face's_outermost_atoms_Å": 0.36, "nearest_neighbours_Å": {"Mo": [2.87, 2.87, 2.87, 2.87, 2.95, 2.95, 3.13, 3.13, 3.31, 3.32]}, "bader_charge_e": -0.5, "largest_move_of_a_film_atom_Å": 0.13, "it_and_its_neighbours_Å": "Ag 0.00 0.00 0.36; Mo -0.03 -2.84 -0.03; Mo 2.67 0.98 -0.03; Mo -2.67 -0.98 -0.03; Mo 0.03 2.84 -0.03; Mo 1.29 -0.91 -2.14; Mo -1.29 0.91 -2.14; Mo 2.54 -1.80 0.01; Mo -2.54 1.80 0.01; Mo -1.28 -1.80 -2.11; Mo 1.28 1.80 -2.11"}}, {"site_under_the_outermost_atoms_Å": 2.1, "the_guest_lies": "in the site", "formation_energy_eV": {"rev-vdW-DF2": 1.93, "RPBE": 2.04, "BEEF-vdW": 2.09, "r²SCAN+rVV10": 2.09, "range": "0.16 eV, 8% of their mean size", "signs": "agree"}, "energy_over_that_at_4.4_Å_eV": {"rev-vdW-DF2": 0.08, "RPBE": 0.1, "BEEF-vdW": 0.09, "r²SCAN+rVV10": 0.09, "range": "0.02 eV, of values near zero", "signs": "agree"}, "in_rev-vdW-DF2": {"move_off_the_site_Å": 0.02, "height_over_the_clean_face's_outermost_atoms_Å": -2.15, "nearest_neighbours_Å": {"Mo": [2.78, 2.78, 2.78, 2.78, 2.78, 2.78, 2.81, 2.81, 3.03, 3.03, 3.1, 3.1, 3.12, 3.12]}, "bader_charge_e": -0.56, "largest_move_of_a_film_atom_Å": 0.16, "it_and_its_neighbours_Å": "Ag 0.00 0.00 -2.15; Mo -1.31 0.93 -4.41; Mo 1.31 -0.93 -4.41; Mo -2.61 -0.94 -2.11; Mo -0.01 -2.78 -2.11; Mo 0.02 2.78 -2.11; Mo 2.61 0.94 -2.11; Mo -1.39 0.98 0.09; Mo 1.39 -0.98 0.09; Mo -1.27 -1.80 -0.06; Mo 1.27 1.80 -0.06; Mo -2.53 1.79 -2.12; Mo 2.53 -1.79 -2.12; Mo -1.28 -1.81 -4.35; Mo 1.28 1.81 -4.35"}}, {"site_under_the_outermost_atoms_Å": 4.4, "the_guest_lies": "in the site", "formation_energy_eV": {"rev-vdW-DF2": 1.85, "RPBE": 1.94, "BEEF-vdW": 2.0, "r²SCAN+rVV10": 2.0, "range": "0.15 eV, 8% of their mean size", "signs": "agree"}, "in_rev-vdW-DF2": {"move_off_the_site_Å": 0.0, "height_over_the_clean_face's_outermost_atoms_Å": -4.37, "nearest_neighbours_Å": {"Mo": [2.78, 2.78, 2.79, 2.79, 2.79, 2.79, 2.81, 2.81, 3.11, 3.11, 3.11, 3.11, 3.14, 3.14]}, "bader_charge_e": -0.59, "largest_move_of_a_film_atom_Å": 0.06, "it_and_its_neighbours_Å": "Ag 0.00 0.00 -4.37; Mo -1.32 0.93 -6.64; Mo 1.32 -0.93 -6.64; Mo -2.62 -0.94 -4.36; Mo 0.01 2.79 -4.36; Mo -0.01 -2.79 -4.36; Mo 2.62 0.94 -4.36; Mo -1.31 0.93 -2.07; Mo 1.31 -0.93 -2.08; Mo -1.27 -1.80 -6.57; Mo 1.27 1.80 -6.57; Mo -2.54 1.80 -4.37; Mo 2.54 -1.80 -4.37; Mo 1.28 1.80 -2.15; Mo -1.28 -1.80 -2.15"}}], "run_times": ["rev-vdW-DF2 single points on a crystal at several volumes in VASP, 2 runs (1 atoms): 347 to 353 s each on 16 vCPUs (AMD EPYC).", "RPBE single points on a crystal at several volumes in VASP, 2 runs (1 atoms): 25 to 27 s each on 16 vCPUs (AMD EPYC).", "BEEF-vdW single points on a crystal at several volumes in VASP, 2 runs (1 atoms): 414 to 420 s each on 16 vCPUs (AMD EPYC).", "r²SCAN+rVV10 single points on a crystal at several volumes in VASP, 2 runs (1 atoms): 94 to 118 s each on 16 vCPUs (AMD EPYC).", "a search with the learned potential PET-MAD, 4 runs (48 atoms): 31 to 72 s each on 16 vCPUs (AMD EPYC, Intel Xeon).", "rev-vdW-DF2 relaxation of a slab in VASP, with the learned potential PET-MAD choosing the steps, 5 runs (48 atoms): 628 to 1,149 s each on 16 vCPUs (AMD EPYC).", "rev-vdW-DF2 single point on a slab in VASP, with Bader's charges by critic2, 4 runs (48 atoms): 633 to 1,026 s each on 16 vCPUs (AMD EPYC).", "RPBE, BEEF-vdW and r²SCAN+rVV10 single points on a slab in VASP, 4 runs (48 atoms): 3,474 to 4,160 s each on 16 vCPUs (AMD EPYC, Intel Xeon).", "rev-vdW-DF2 test for spin in VASP, 4 runs (48 atoms): 1,334 to 2,078 s each on 16 vCPUs (AMD EPYC)."]}